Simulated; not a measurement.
{"formula": "Ba2Zr7O16", "space_group": "R-3", "property": "elastic stiffness", "method": {"name": "r²SCAN, from the stresses under strains of about 1% with the atoms relaxed, at 0 K", "program": "dft", "known_error": "In our tests of r²SCAN on semiconductors and insulators without moments, the bulk modulus was typically 6% from the measured one (167 crystals), and the shear modulus 4%, mostly too high (57)."}, "notes": ["The constants are the independent ones, in Voigt's notation, with x along a and y in the plane of a and b.", "The first three moduli are a polycrystal's, as Hill's means of Reuss's and Voigt's bounds, and they give the sound speeds and the Debye temperature. The hydrostatic bulk modulus is a single crystal's, in the limit of zero pressure. The minimum conductivity is Cahill's estimate of what vibrations alone would carry in the same solid fully disordered, at high temperature, and isn't the crystal's.", "An elastically stable crystal can still have unstable vibrations.", "The remaining notes are on the crystal's structure and ground state.", "The gap in r²SCAN is typically 20 to 30% too narrow, by our tests."], "structure": {"cell": {"a": 6.479, "c": 27.197}, "sites": [["Ba", "6c", 0, 0, 0.3337], ["Zr", "3a", 0, 0, 0], ["Zr", "18f", 0.0021, 0.3689, 0.8837], ["O", "6c", 0, 0, 0.2342], ["O", "6c", 0, 0, 0.4315], ["O", "18f", 0.0054, 0.2693, 0.9551], ["O", "18f", 0.0132, 0.2889, 0.1374]], "relaxed_in": "r²SCAN", "starting_structure": "a calculated one from the Materials Project"}, "values": {"bulk_modulus_GPa": 187, "shear_modulus_GPa": 86.3, "young_modulus_GPa": 224, "poisson_ratio": 0.3, "elastically_stable": true, "elastic_constants_GPa": {"C11": 282, "C12": 137, "C13": 125, "C33": 341, "C44": 97.1, "C14": 1.5, "C15": 10.5}, "density_g_per_cm3": 5.89, "hydrostatic_bulk_modulus_GPa": 186, "bulk_modulus_bounds_GPa": [186, 187], "shear_modulus_bounds_GPa": [84.8, 87.9], "universal_anisotropy_index": 0.19, "bulk_over_shear_modulus": 2.16, "young_moduli_along_x_y_z_GPa": [199, 199, 266], "linear_compressibilities_along_x_y_z_per_TPa": [1.93, 1.93, 1.51], "longitudinal_sound_speed_km_per_s": 7.16, "transverse_sound_speed_km_per_s": 3.83, "mean_sound_speed_km_per_s": 4.28, "debye_temperature_K": 539, "minimum_lattice_thermal_conductivity_W_per_m_K": 1.5}, "ground_state": {"method": "r²SCAN", "program": "dft", "energy_above_hull_meV_per_atom": 34, "magnetic_order": "none"}, "run_times": {"this_property": ["r²SCAN relaxation in a fixed cell for the elastic constants, 5 runs (25 atoms, 81 k-points): from 29 s (2 steps) to 3.5 min (5 steps) on 4 vCPUs (Intel Xeon), summing to 11 min."]}}